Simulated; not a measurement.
{"formula": "MnAgZn2", "space_group": "Fm-3m", "property": "orbital make-up of the electronic states", "method": {"name": "r²SCAN, with Löwdin's projections of the states", "program": "our DFT code", "known_error": "In our tests on 61 crystals, our DFT code and VASP agreed within 0.05 eV on a centre and 1 point on a share nine times in ten, but another choice of orbitals often changes a share by 10 to 60% of itself, and typically moves a centre by 0.1 eV, or by 0.3 for an early metal's d and 0.7 for a metal's p."}, "notes": ["Our DFT code projects the states on free atoms' orbitals, made orthogonal by Löwdin's method, and our own script averages over energy, so counts and shares are approximate.", "A shell's centre is the mean energy of the middle 80% of its filled states, over all its element's atoms, and its marks are the means around their 10% and 90% points. Its count includes its share of the bonds, so a formally empty shell has one too.", "In our tests against measurement (in arXiv:1505.05245 and arXiv:2007.11150), r²SCAN put the d states of Zn and Cd 1.6 to 3.2 eV too high.", "Energies are from the Fermi level, and states are counted down to −12 eV, or −17 for Zn 3d. A shell may have gaps between its marks, so its centre is a mean and needn't be a level. Weight in a distant band can pull a mark far out, and the centre too.", "Densities of states are of both spins, and are converged to about 5%, except beside narrow peaks and in dips. Those at the Fermi level are averaged over about 0.1 eV, so beside a steep edge they take in its tail.", "The remaining notes are on the crystal's structure and ground state.", "r²SCAN can give a metal moments that are too large, or that the real one lacks, and can choose the wrong order."], "caution": "Some of these results are doubtful; see the notes after them.", "values": {"filled_shells": {"Mn 3d": {"electrons_per_atom": 5.7, "centre_eV": -3.35, "lower_mark_eV": -4.9, "upper_mark_eV": -1.3}, "Ag 4d": {"electrons_per_atom": 9.8, "centre_eV": -5.54, "lower_mark_eV": -7.0, "upper_mark_eV": -4.4}, "Zn 3d": {"electrons_per_atom": 10.0, "centre_eV": -7.79, "lower_mark_eV": -8.1, "upper_mark_eV": -7.1}}, "states_at_the_fermi_level_per_eV_per_atom": 0.33, "mean_states_per_eV_per_atom_in_ranges_from_the_fermi_level": {"−1.5 to 0 eV": 0.35, "−0.3 to 0 eV": 0.32, "0 to 0.3 eV": 0.34, "0 to 1.5 eV": 0.52}, "shares_at_the_fermi_level_percent": {"Mn 3d": 40, "Ag 4d": 4, "Zn 3d": 1, "the rest": 54}, "states_at_the_fermi_level_per_eV_per_atom_of_its_element": {"Mn 3d": 0.53, "Ag 4d": 0.059, "Zn 3d": 0.006}}, "structure": {"cell": {"a": 6.204}, "sites": [["Mn", "4a", 0, 0, 0], ["Ag", "4b", 0.5, 0.5, 0.5], ["Zn", "8c", 0.25, 0.25, 0.25]], "relaxed_in": "r²SCAN", "starting_structure": "a calculated one from the Open Quantum Materials Database"}, "ground_state": {"method": "r²SCAN", "program": "our DFT code", "energy_above_hull_meV_per_atom": 47, "magnetic_order": "ferromagnetic"}, "notes_on_the_results": {"notes": ["Within 1.5 eV of the Fermi level the density of states, per eV and atom and averaged over about 0.1 eV, is highest (1.09) at +1.35 eV. Within 1.5 eV of the Fermi level it is lowest (0.30) at +0.35 eV.", "The rest of the states lies in shells that aren't named, such as most elements' outer s, or in no orbital, as between the atoms. At the Fermi level it is so large that the named shells are a poor description. Most metals' empty p shells aren't projected on, so their neighbours' counts and shares take in part of that weight."]}, "run_times": {"this_property": ["Our DFT code, r²SCAN single point with density of states, 2 runs (4 atoms, 18×18×18 k-mesh for the density of states, spin-polarised): 65 s (10×10×10 k-mesh) and 88 s (15×15×15 k-mesh) on 4 vCPUs (Intel Xeon)."]}}